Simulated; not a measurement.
{"material": "amorphous Zr₅₀N₃₅Ta₁₀B₅", "nominal_atomic_percent": {"B": 5.0, "N": 35.0, "Ta": 10.0, "Zr": 50.0}, "how_its_cells_were_made": "The learned potential PET-MAD-S 1.6 cooled 6 melts of about 100 atoms (starting temperature 4400 to 4500 K) at 120 to 370 K/ps, with its pressure corrected to DFT's, to 45% of their starting temperature, and then to 300 K in a few ps. VASP, in r²SCAN at one k-point, without spin, then relaxed each glass's atoms and volume at 0 K. Springs keep nitrogen atoms from pairing while a cell is hot, so a real melt might lose that nitrogen as gas. So fast a quench leaves more disorder than a real glass has, and the composition may really crystallise or unmix.", "cell": "Number 2 of 6. One cell's values scatter about the glass's.", "atoms_in_the_cell": {"B": 5, "N": 35, "Ta": 10, "Zr": 50}, "structure": {"method": "A learned potential's quench, relaxed in r²SCAN by VASP.", "cubic_cell_side_angstrom": 11.491, "positions_angstrom": {"B": [[3.8, 3.74, 5.22], [5.23, 4.39, 4.79], [2.18, 7.27, 3.67], [7.13, 8.11, 8.71], [5.7, 0.3, 11.0]], "N": [[9.09, 3.67, 3.77], [8.88, 5.49, 6.5], [3.11, 2.44, 10.96], [1.09, 1.44, 2.21], [10.62, 9.96, 10.82], [0.67, 9.72, 5.49], [6.21, 9.18, 2.94], [2.04, 10.8, 0.09], [4.95, 6.38, 1.95], [8.38, 8.31, 0.73], [1.9, 1.09, 5.6], [10.54, 0.67, 4.49], [8.42, 5.1, 9.19], [0.33, 5.68, 6.88], [3.81, 2.63, 2.4], [6.33, 0.93, 5.52], [1.13, 7.54, 0.53], [7.54, 0.71, 3.21], [9.12, 9.35, 4.44], [0.07, 1.57, 10.68], [0.78, 1.55, 8.02], [10.37, 7.05, 2.62], [9.43, 1.16, 7.0], [8.38, 11.07, 9.35], [4.45, 3.67, 8.17], [6.84, 2.21, 8.42], [6.28, 6.73, 5.95], [10.22, 3.33, 1.18], [0.1, 9.82, 2.44], [7.17, 3.37, 11.48], [11.03, 10.31, 8.1], [1.9, 4.93, 0.97], [2.11, 8.85, 7.92], [3.9, 8.3, 11.44], [11.14, 7.46, 9.25]], "Ta": [[6.53, 10.04, 9.72], [4.65, 5.45, 6.87], [6.93, 10.58, 4.51], [4.0, 10.25, 11.12], [11.29, 1.81, 6.14], [10.21, 6.07, 8.11], [3.14, 4.09, 9.74], [0.9, 6.1, 2.31], [7.24, 6.14, 7.77], [4.24, 9.93, 3.5]], "Zr": [[10.51, 4.55, 5.44], [8.61, 10.29, 0.03], [3.89, 4.7, 2.83], [1.14, 11.22, 3.95], [11.32, 8.34, 4.06], [5.08, 2.58, 0.49], [0.93, 9.28, 9.82], [3.1, 0.67, 1.75], [10.12, 10.57, 6.05], [9.5, 11.0, 2.99], [8.31, 8.08, 2.79], [7.56, 1.47, 10.33], [9.46, 9.08, 8.76], [3.74, 10.14, 8.34], [1.33, 11.03, 7.17], [2.16, 2.53, 3.98], [1.8, 6.72, 8.09], [4.79, 1.49, 9.11], [5.81, 8.72, 6.81], [10.68, 8.38, 0.95], [3.39, 6.38, 0.45], [2.73, 2.58, 7.12], [8.47, 1.79, 4.94], [5.46, 7.21, 3.99], [0.92, 3.07, 0.55], [10.84, 2.41, 3.08], [8.41, 7.92, 5.9], [5.83, 2.8, 6.56], [8.09, 6.91, 10.63], [10.37, 0.62, 9.06], [5.86, 8.21, 1.0], [7.42, 0.25, 7.39], [0.52, 5.95, 10.7], [8.71, 3.28, 7.68], [7.46, 4.9, 4.86], [2.12, 9.03, 1.75], [1.94, 5.44, 5.33], [0.39, 3.67, 8.6], [1.96, 1.01, 9.87], [2.63, 8.64, 5.67], [4.13, 0.25, 5.63], [9.58, 5.12, 2.2], [8.16, 2.33, 1.79], [6.23, 4.21, 9.52], [4.94, 7.38, 9.54], [9.44, 3.92, 10.72], [6.61, 5.15, 1.19], [6.32, 11.14, 1.69], [5.54, 1.99, 3.59], [0.11, 11.48, 0.72]]}}, "density": {"method": "The volume that VASP's r²SCAN gave after the learned potential's quench.", "known_error": "Against 31 measured amorphous metals it was 3% high on average, and its root-mean-square error in a change was 9%.", "g_per_cm3": 7.57}, "resistivity": {"method": "Calculated by the Kubo–Greenwood formula, in r²SCAN without spin, by our plane-wave PAW DFT code, at 500 eV on a shifted 3×3×3 mesh. The formula's delta function is broadened to a half-width of 0.1 eV at 1/e of its height. The conductivity is averaged over the axes. The structure is VASP's relaxed one, with no thermal motion, so the temperature enters only by the Fermi function. Spin–orbit coupling, localisation beyond the cell, and a real sample's impurities, voids and surfaces are left out.", "known_error": "It narrowly missed our bar on 93 measured amorphous metals with under 40% of Mn, Fe and Co. It was about 10% low on average, and the root-mean-square error of the logarithm was 26% (32% among films), against 53% for one constant. By a split made afterwards, the 71 that are based on transition metals give 21% against 28%, with 83% of clearly different pairs in the right order, where our bar is 85%. All ten that measure over 300 µΩ cm came out at 0.4 to 0.7 of that. Only one of the 93 held nitrogen, and none was a boride or phosphide of an early transition metal.", "cautions": ["Some of these results are doubtful; see the notes after them."], "at_300_k_microohm_cm": 285.0, "at_other_broadenings_microohm_cm": {"0.05 eV": 311.0, "0.2 eV": 270.0, "0.4 eV": 253.0}, "notes_on_the_results": {"cautions": ["In this cell, Bragg reflections are stronger than in most of our glasses, and such partial order can lower the resistivity.", "In this cell, the program found no broadening at which the conductivity is level at 300 K.", "The ten checked alloys that were calculated at over 200 µΩ cm came out at 0.5 to 1.4 of their measured values, and mostly too low."]}}, "density_of_states": {"method": "Our sums over the same levels, in r²SCAN without spin, by our plane-wave PAW DFT code, each broadened by exp(−x²/s²) with s = 0.15 eV, and counting both spins.", "known_error": "It wasn't checked against measurements. A measured Sommerfeld coefficient is larger than the bare one, by the electrons' coupling to vibrations and spins.", "at_the_fermi_level_per_ev_and_atom": 0.4}, "run_times": ["r²SCAN ground state and Kubo–Greenwood sums in our DFT code (100 atoms): 204 s on 16 vCPUs (AMD EPYC)."]}